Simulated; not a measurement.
{"formula": "La2Rh3IrGe4", "space_group": "P-4m2", "property": "relaxed structure and formation energy", "method": {"name": "r²SCAN", "program": "dft", "known_error": "On alloys and other crystals with few anions or none in our tests, it missed measured formation enthalpies by 0.05 eV per atom and volumes by 1.5% on average. Its competing phases and elements may have used any of our builds. Put on one zero, their energies agreed within 0.13 meV per atom in nine of ten, but about one magnetic run in fifty ended in another state."}, "notes": ["A learned potential took the relaxation's first steps, and DFT finished it. No distortion of lower symmetry was looked for, except any that an order of spins or orbitals brings, so the crystal may be unstable against one.", "The values with spin–orbit coupling rest on a further run, with no atom moved. All the others leave it out.", "The hull is built from a list of measured and predicted phases of these elements, in the same method. Most of those were relaxed by a learned potential and then loosely by DFT, which in a few left the potential's cell as it was.", "In our tests the cohesive energies of 22 transition metals missed by 0.4 eV per atom on average, and a compound carries its elements' errors in proportion.", "The states at the Fermi level are averaged over about 0.1 eV.", "A label such as Rh1 counts that element's sites, in the structure's order.", "The formation energy is relative to double hcp La, fcc Rh, fcc Ir and diamond Ge.", "Our list of phases has no other structure of this formula, so none was compared.", "The relaxed crystal is itself among the listed phases, one from the Materials Project."], "structure": {"cell": {"a": 4.191, "c": 10.647}, "sites": [["La", "2g", 0, 0.5, 0.2512], ["Rh", "1a", 0, 0, 0], ["Rh", "1b", 0.5, 0.5, 0], ["Rh", "1c", 0.5, 0.5, 0.5], ["Ir", "1d", 0, 0, 0.5], ["Ge", "2g", 0, 0.5, 0.6226], ["Ge", "2g", 0, 0.5, 0.879]], "relaxed_in": "r²SCAN", "before_relaxation": {"source": "a calculated one from the Materials Project", "space_group": "P-4m2", "cell": {"a": 4.226, "c": 10.653}, "sites": [["La", "2g", 0, 0.5, 0.2502], ["Rh", "1a", 0, 0, 0], ["Rh", "1b", 0.5, 0.5, 0], ["Rh", "1c", 0.5, 0.5, 0.5], ["Ir", "1d", 0, 0, 0.5], ["Ge", "2g", 0, 0.5, 0.6244], ["Ge", "2g", 0, 0.5, 0.8761]]}}, "values": {"formation_energy_eV_per_atom": -0.943, "energy_above_hull_meV_per_atom": 0, "cohesive_energy_eV_per_atom": 5.63, "band_gap_eV": 0.0, "states_at_fermi_level_per_eV_per_atom": 0.48, "unenhanced_sommerfeld_coefficient_mJ_per_K2_per_mol_of_atoms": 1.12, "density_g_per_cm3": 9.5, "volume_Å3_per_atom": 18.7, "magnetic_order": "none", "formation_energy_with_spin_orbit_eV_per_atom": -0.941, "band_gap_with_spin_orbit_eV": 0.0, "states_at_fermi_level_with_spin_orbit_per_eV_per_atom": 0.48, "dimensions_of_bonding": 3, "is_polar": false, "nearest_neighbours_Å": {"Rh–Ge": 2.46, "Ir–Ge": 2.47, "La–Ge": 3.25}, "neighbours": {"La": "8 Ge (4 at 3.25 and 4 at 3.27 Å), 6 Rh (2 at 3.38 and 4 at 3.40 Å) and 2 Ir at 3.38 Å", "Rh1 and Rh2": "4 Ge at 2.46 Å, 4 Rh at 2.96 Å and 4 La at 3.40 Å", "Rh3": "4 Ge at 2.47 Å, 4 Ir at 2.96 Å and 4 La at 3.38 Å", "Ir": "4 Ge at 2.47 Å, 4 Rh at 2.96 Å and 4 La at 3.38 Å", "Ge1": "2 Rh at 2.47 Å, 2 Ir at 2.47 Å, 1 Ge at 2.73 Å and 4 La at 3.25 Å", "Ge2": "4 Rh at 2.46 Å, 1 Ge at 2.73 Å and 4 La at 3.27 Å"}, "lowest_mixture_of_other_formulas": [{"formula": "LaRh2Ge2", "space_group": "I4/mmm", "share_of_atoms": 0.5, "formation_energy_eV_per_atom": -0.967, "structure_is_from": "the Materials Project"}, {"formula": "LaRhIrGe2", "space_group": "I-4m2", "share_of_atoms": 0.5, "formation_energy_eV_per_atom": -0.919, "structure_is_from": "Alexandria"}], "energy_above_that_mixture_meV_per_atom": -1}, "notes_on_the_results": {"notes": ["No lower state came from starting with parallel or opposed spins."]}, "run_times": {"relaxation_and_ground_state": ["The learned potential PET-MAD, first guess at the structure, which DFT may not use (10 atoms): 13 s on 4 vCPUs (Intel Xeon).", "r²SCAN single point, 10 runs (10 atoms): from 12 s (216 k-points, light settings) to 24 s (196 k-points, spin-polarised, light settings) on 4 vCPUs (AMD EPYC), summing to 3.2 min.", "r²SCAN single point, 2 runs (20 atoms, 108 k-points, spin-polarised, light settings): 22 to 23 s each on 16 vCPUs (AMD EPYC).", "r²SCAN relaxation (10 atoms, 196 k-points, 4 steps): 24 s on 4 vCPUs (AMD EPYC).", "r²SCAN relaxation (10 atoms, 486 k-points, 4 steps): 15 s on 16 vCPUs (AMD EPYC).", "r²SCAN single point with band energies (10 atoms, 256 k-points, bands at 126 k-points): 13 s on 16 vCPUs (AMD EPYC).", "r²SCAN single point with density of states (10 atoms, 147 k-points, 1,176-point k-mesh for the density of states): 29 s on 4 vCPUs (AMD EPYC).", "r²SCAN+SOC single point with density of states (10 atoms, 147 k-points, 1,176-point k-mesh for the density of states): 38 s on 16 vCPUs (AMD EPYC).", "Together these used 47 vCPU-minutes."]}}